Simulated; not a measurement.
{"formula": "Sr2RhF7", "space_group": "P2_1/c", "property": "band gap under pressure", "method": {"name": "r²SCAN, from cells of slightly less and more volume with the shape and atoms relaxed, at 0 K", "program": "dft", "known_error": "In our tests of r²SCAN on nine mostly stiff crystals without moments, the gap's dE/d ln V was on average 1.0 eV from the measured one and its dE/dP 7 meV per GPa, though a soft crystal's error per GPa can be many times that."}, "notes": ["The remaining notes are on the crystal's structure and ground state.", "In our tests on compounds of Rh, Ir, Pd, Pt or Au with oxygen or a halogen, the gap in r²SCAN was typically 30 to 50% narrower than HSE06's, which may itself be too wide."], "structure": {"cell": {"a": 5.513, "b": 11.676, "c": 8.63, "beta": 90.76}, "sites": [["Sr", "4e", 0.2259, 0.0595, 0.1542], ["Sr", "4e", 0.2328, 0.7078, 0.054], ["Rh", "4e", 0.3121, 0.1327, 0.6796], ["F", "4e", 0.0128, 0.227, 0.7132], ["F", "4e", 0.1043, 0.6054, 0.5114], ["F", "4e", 0.1334, 0.5149, 0.1762], ["F", "4e", 0.2367, 0.1642, 0.4585], ["F", "4e", 0.3851, 0.5543, 0.8734], ["F", "4e", 0.4189, 0.1017, 0.8966], ["F", "4e", 0.4864, 0.7243, 0.313]], "relaxed_in": "r²SCAN", "starting_structure": "a calculated one from the Materials Project"}, "values": {"gap_slope_with_pressure_meV_per_GPa": 22.3, "gap_slope_with_log_volume_eV": -1.47, "least_direct_gap_slope_with_log_volume_eV": -1.49, "hydrostatic_bulk_modulus_GPa": 65.7}, "ground_state": {"method": "r²SCAN", "program": "dft", "energy_above_hull_meV_per_atom": 0, "band_gap_eV": 2.62, "magnetic_order": "none"}, "notes_on_the_results": {"notes": ["With 2% less and more volume (steps of 0.02 in ln V), and the shape and atoms relaxed, the pressure changes by +1.41 and −1.22 GPa, which is a bulk modulus of 65.7 GPa. Each 1% of volume changes a by 0.36%, b by 0.17% and c by 0.47%, and the angles too.", "The r²SCAN gap changes by +31 meV when squeezed and by −28 meV when stretched, so dE/d ln V is −1.47 eV and dE/dP is 22.3 meV per GPa.", "The gap stays direct, so the least direct gap has nearly the same slope."]}, "run_times": {"this_property": ["r²SCAN relaxation in a fixed cell, 9 runs (40 atoms, 84 k-points): from 40 s (3 steps) to 64 s (4 steps) on 16 vCPUs (AMD EPYC), summing to 8.1 min.", "r²SCAN single point with band energies, 3 runs (40 atoms, bands at 36 k-points): from 21 s (24 k-points) to 25 s (16 k-points) on 16 vCPUs (AMD EPYC), summing to 68 s.", "Together these used 2.4 vCPU-hours."]}}